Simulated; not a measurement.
{"formula": "Ba6Sc2Al4O15", "space_group": "P2/c", "property": "point defect", "of": {"defect": "interstitial H"}, "method": {"name": "r²SCAN supercell at one k-point, searched from several starting structures in PBEsol, relaxed in VASP, given its energies by single points in our DFT code, corrected for its size, and set against HSE06's band edges", "program": "VASP 6.6.1 for the supercells' structures, with our DFT code for their energies, our DFT code for the band edges and the permittivity, and pydefect 0.10.1 for the correction", "known_error": "Hydrogen's levels were 0.07 eV from measured ones on average in eight semiconductors, though in wide gaps it came out deep where a shallow state is also seen; formation energies were 0.5 eV off for Schottky and Frenkel pairs, nearly all in halides, and a like calculation of neutral oxygen vacancies was 0.8 eV off. All those tests but the oxygen vacancies' had VASP's energies for the supercells, and not our DFT code's. The cells weren't relaxed again in our DFT code, which would usually change the energies only slightly."}, "notes": ["Charges from +1 to −1 were calculated, in a supercell of 108 atoms whose images lie 9.7 Å apart. There, at one mean-value k-point, away from Γ, VASP relaxed eleven defect structures with PBEsol, and then, with r²SCAN, the best at each charge that the defect held. A relaxation stops, often at its first step in the second functional, once it is predicted to gain under 4 meV more in the first or 8 meV in the second, and that gain is counted. One that runs out of steps may have up to 50 meV left. The size correction (after Kumagai and Oba) uses a static permittivity of 15 to 23 by axis.", "Only its likeliest places were calculated, so a lower one may have been missed. Only the nearest neighbours are listed, so longer bonds may be left out. HSE06 often makes so wide a gap too narrow, by a few tenths of an eV or, in the widest, by over 2 eV, so levels may lie further from one edge or both than is given, and one just inside the true gap may be missed. The edges' error also passes into the formation energies of charged states, and of those with a shallow or localised carrier.", "The remaining notes are on the crystal's structure and ground state.", "The gap in r²SCAN is typically 20 to 30% too narrow, by our tests."], "caution": "Some of these results are doubtful; see the notes after them.", "structure": {"cell": {"a": 7.756, "b": 5.769, "c": 18.067, "beta": 92.02}, "sites": [["Ba", "2e", 0, 0.2347, 0.25], ["Ba", "2f", 0.5, 0.1926, 0.25], ["Ba", "4g", 0.0276, 0.2475, 0.5884], ["Ba", "4g", 0.4987, 0.2533, 0.5806], ["Sc", "4g", 0.2515, 0.2496, 0.4114], ["Al", "4g", 0.2226, 0.2581, 0.7715], ["Al", "4g", 0.2492, 0.2485, 0.0535], ["O", "2e", 0, 0.7205, 0.25], ["O", "4g", 0.0563, 0.2597, 0.1037], ["O", "4g", 0.2366, 0.0038, 0.4965], ["O", "4g", 0.238, 0.4933, 0.9923], ["O", "4g", 0.2444, 0.023, 0.8347], ["O", "4g", 0.2658, 0.4843, 0.3213], ["O", "4g", 0.3174, 0.1839, 0.6902], ["O", "4g", 0.4674, 0.251, 0.0889]], "relaxed_in": "r²SCAN", "starting_structure": "a guess, made by putting other elements into another crystal's structure, and relaxing or resizing it with learned potentials"}, "values": {"host_band_gap_eV": 5.37, "stable_charges": [1, -1], "further_charges_may_be_stable": true, "transition_levels": [{"charges": "+1/-1", "above_valence_band_eV": 3.4, "below_conduction_band_eV": 1.97}], "formation_energy_with_fermi_level_at_valence_band_top_eV": {"+1": -2.11, "-1": 4.69}, "formation_energy_with_fermi_level_in_mid_gap_eV": 0.58, "growth_for_these_energies": {"favours_the_defect": "most", "chemical_potentials_from_elements_at_0_K_eV": {"H": -0.71}, "in_equilibrium_with": ["H₂ gas at 1000 K and 1 bar"]}}, "ground_state": {"method": "r²SCAN", "program": "our DFT code", "energy_above_hull_meV_per_atom": 0, "magnetic_order": "none"}, "notes_on_the_results": {"notes": ["Aligned by the mean electrostatic potential, HSE06's valence-band top lies 0.77 eV below r²SCAN's, and its conduction-band bottom 0.29 eV above r²SCAN's, whose gap is 4.32 eV with the supercell's settings. Unless it is said below, a deep level stays put while those edges move, so its depth changes by that edge's shift.", "The formation energies and levels are from single points in our DFT code with r²SCAN, at the same k-point, on the structures that VASP relaxed: the perfect cell's and the defect's at charges of +1, 0 and −1. The elements' energies are our DFT code's too, as the chemical potentials are. The structures, the spins, the orbitals that decide which states count and the trapped electron's binding are VASP's. So are r²SCAN's own gap and band edges above.", "The level (+1/−1) is where those two charges cross, but the charge 0 may be stable between them, since the search for a trapped electron found only one that has at most a quarter of its orbital on any one atom, and whose depth this method can't give. The charge of −1 may not be stable at all, since the state at a charge of 0 may lie lower.", "At a charge of +1, it has 1 O at 1.02 Å, and one O atom has moved 0.8 Å towards it. At a charge of −1, it has 1 Al at 1.86 Å and 1 Ba at 2.71 Å.", "These further numbers aren't settled. A state at a charge of 0 isn't counted, since a carrier might trap itself more deeply. If it is counted, then by r²SCAN's own states, at +1, 0 and −1, the metastable (+1/0) lies 0.54 eV below the conduction-band bottom. At a charge of 0 the search for a trapped electron found one that is bound by 0.76 eV, but only 13% of it lies on its leading atom. The distortion that traps the electron costs 1.39 eV, so that its light would peak at 3.22 eV.", "H₂ is taken as no richer than at 1000 K and 1 bar, and all else is at 0 K. Steam and hydrogen's other gaseous compounds are counted only as solids at 0 K, so in a crystal that hydrogen reduces easily the true formation energy is higher. With the Fermi level less than 2.11 eV above the valence-band top, or less than 0.68 eV below the conduction-band bottom, its energy is below zero, so it would form until it had pushed the Fermi level back."]}, "run_times": {"this_property": ["Our DFT code, r²SCAN single point (54 atoms, 12 k-points): 7 s on 16 vCPUs (AMD EPYC).", "Our DFT code, HSE06 single point with band energies (54 atoms, 8 k-points, bands at 1 k-point): 4.2 min on 32 vCPUs (Intel Xeon).", "Our DFT code, r²SCAN single point with band energies (54 atoms, 30 k-points, bands at 4 k-points): 17 s on 16 vCPUs (Intel Xeon).", "Our DFT code, r²SCAN DFPT Γ-point phonons, permittivity and Born charges with their ground state (54 atoms, 12 k-points, further k-points of its own for the field's response): 2.6 min on 16 vCPUs (AMD EPYC).", "pydefect, finite-size charge corrections, 20 runs: 2 to 6 s each on 4 vCPUs, summing to 61 s.", "Our DFT code, r²SCAN single point, 4 runs (1 k-point): from 32 s (109 atoms, charged cell) to 72 s (109 atoms, spin-polarised) on 4 vCPUs (Intel Xeon), summing to 2.9 min.", "Its runs, timed or not, include those on the perfect crystal, and any on an element, but not those behind its hull of competing phases."]}}